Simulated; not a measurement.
{"formula": "LaFeCo2", "space_group": "R-3m", "property": "relaxed structure and formation energy", "method": {"name": "r²SCAN", "program": "dft", "known_error": "On magnetic metals in our tests, it missed measured formation enthalpies by 0.08 eV per atom and volumes by 2% on average. Its competing phases and elements may have used any of our builds. Put on one zero, their energies agreed within 0.13 meV per atom in nine of ten, but about one magnetic run in fifty ended in another state."}, "notes": ["A learned potential took the relaxation's first steps, and DFT finished it. No distortion of lower symmetry was looked for, except any that an order of spins or orbitals brings, so the crystal may be unstable against one.", "The hull is built from a list of measured and predicted phases of these elements, in the same method. Most of those were relaxed by a learned potential and then loosely by DFT, which in a few left the potential's cell as it was.", "In our tests the cohesive energies of 22 transition metals missed by 0.4 eV per atom on average, and a compound carries its elements' errors in proportion.", "The states at the Fermi level are averaged over about 0.1 eV.", "Our list of phases has no other structure of this formula, so none was compared.", "r²SCAN puts the magnetic metals Cr, Fe and Co too low in energy beside many of their compounds, so one that has been made can seem unstable, most of all where that element is among its competing phases. In our tests, the formation energies of CoSb, Co₂P, Zr₂Co, HfCo₂, FeGe, FeSi and Cr₃Si lay about 0.1 to 0.2 eV per atom above measured ones, but those of Pt's alloys with Cr or Fe (CrPt₃, FePt, FePt₃ and Fe₃Pt) lay about as far below.", "r²SCAN can give a metal moments that are too large, or that the real one lacks, and can choose the wrong order."], "values": {"formation_energy_eV_per_atom": 0.027, "energy_above_hull_meV_per_atom": 171, "cohesive_energy_eV_per_atom": 4.49, "band_gap_eV": 0.0, "states_at_fermi_level_per_eV_per_atom": 0.6, "unenhanced_sommerfeld_coefficient_mJ_per_K2_per_mol_of_atoms": 1.41, "density_g_per_cm3": 7.06, "volume_Å3_per_atom": 18.39, "magnetic_order": "antiferromagnetic", "kind_of_order_is_decided_in_this_method": true, "net_moment_μB_per_formula_unit": 0.0, "dimensions_of_bonding": 3, "is_polar": false, "nearest_neighbours_Å": {"Fe–Co": 2.39, "La–Co": 2.81}, "neighbours": {"La": "8 Co (2 at 2.81 and 6 at 3.25 Å, the nearest two 180° apart) and 6 Fe at 3.46 Å", "Fe": "6 Co at 2.39 Å and 6 La at 3.46 Å [icosahedron]", "Co": "3 Fe at 2.39 Å, 3 Co at 2.44 Å and 4 La (1 at 2.81 and 3 at 3.25 Å)"}, "lowest_mixture_of_other_formulas": [{"formula": "FeCo", "space_group": "Pm-3m", "share_of_atoms": 0.5, "formation_energy_eV_per_atom": -0.219, "structure_is_from": "the Materials Project"}, {"formula": "LaCo", "space_group": "P6_3/mmc", "share_of_atoms": 0.5, "formation_energy_eV_per_atom": -0.07, "structure_is_from": "our own calculations"}], "energy_above_that_mixture_meV_per_atom": 171}, "structure": {"cell": {"a": 4.107, "c": 15.109}, "sites": [["La", "3a", 0, 0, 0], ["Fe", "3b", 0, 0, 0.5], ["Co", "6c", 0, 0, 0.1862]], "relaxed_in": "r²SCAN", "before_relaxation": {"source": "a calculated one from the Alexandria database", "space_group": "R-3m", "cell": {"a": 4.074, "c": 14.912}, "sites": [["La", "3a", 0, 0, 0], ["Fe", "3b", 0, 0, 0.5], ["Co", "6c", 0, 0, 0.1893]]}}, "notes_on_the_results": {"notes": ["The formation energy is relative to double hcp La, ferromagnetic bcc Fe and ferromagnetic fcc Co (lower in r²SCAN than its usual form)."]}, "run_times": {"relaxation_and_ground_state": ["The learned potential PET-OMat, first guess at the structure, which DFT may not use (4 atoms): 8 s on 4 vCPUs (AMD EPYC).", "r²SCAN single point, 10 runs: from 6 s (4 atoms, 196 k-points, spin-polarised) to 27 s (8 atoms, 392 k-points, spin-polarised, light settings) on 4 vCPUs, summing to 2.8 min.", "r²SCAN single point, 5 runs (8 atoms, spin-polarised): from 11 s (392 k-points, light settings) to 38 s (350 k-points, light settings) on 16 vCPUs (Intel Xeon), summing to 90 s.", "r²SCAN relaxation, 4 runs (spin-polarised): from 16 s (4 atoms, 675 k-points, 6 steps) to 21 s (4 atoms, 3,584 k-points, 4 steps) on 16 vCPUs (Intel Xeon), summing to 73 s.", "r²SCAN single point with band energies (8 atoms, 722 k-points, bands at 180 k-points, spin-polarised): 29 s on 16 vCPUs (Intel Xeon).", "Together these used 63 vCPU-minutes."]}}